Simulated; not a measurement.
{"subject": "Segregation of Ta to the coincidence interface of Ir(111) with β-Si3N4(0001)", "series": ["Guests at the coincidence interface of Ir(111) with β-Si3N4(0001), in which the guest changes", "Ta at the interfaces of Ir (fcc), in which the other material or the faces that meet changes"], "method": "Plane-wave PAW r²SCAN, at a cutoff of 570 eV, with no spin–orbit coupling, zero-point energy or entropy. The periodic cell has 293 sites and one guest for every 1.60 nm² of the interface, 13.6 Å from its images. Its size is fixed, and its second interface, whose atoms are held, is 10.9 Å away across the Ir. The learned potential PET-MAD proposed forms at the interface from 65 starts. r²SCAN relaxed 7 of those forms, mostly the likeliest to be lowest. The perfect crystal, in a cell of 108 sites, was searched likewise. The starts had the guest both on sites and in holes, and an atom that it replaces goes to the perfect crystal. A guest beside a vacancy wasn't tried, and a large one may lie lower there. Nor was it tried on the sites of the Si3N4 or inside that, where it may lie lower. Relaxations ran to 0.015 eV/Å, looser than the program's default, on 2 k-points with a Gaussian smearing of 0.25 eV. Each energy is a single point on 16 k-points, at a smearing of 0.15 eV, with a search for lower electronic states, extrapolated to no smearing. In those the program solves a few k-points and interpolates to the rest, which isn't its default, and the search's trials take a coarser mesh. The other cells' meshes are about as dense. The other methods are such single points on r²SCAN's lowest structures, scaled to their own volume of Ir: PBEsol (480 eV, lengths × 0.9959) and RPBE (480 eV, lengths × 1.011). Neighbours are an element's atoms up to 1.25 times as far as its nearest. A segregation energy is a form's energy less that of the guest's lowest form in the perfect crystal, so a negative one means that the interface binds it. Whether the guest would dissolve or precipitate isn't tested.", "known_errors": "In our tests on 6 cases at interfaces, twice the area moved the lowest segregation energy by 0.04 eV on average (8% of the mean size, and at most 0.11 eV), and the change in the work of separation by 0.07 eV on average (8% of the mean size, and at most 0.18 eV). Harder searches on other potentials found a form over 0.05 eV lower, in the bulk or at the interface, in none of 20 random cases, and on the faces in 4 of 20. None of those tests had a compound wire or SiO2. ", "lab_check": "Too few measurements could be compared to pass or fail our segregation energies at interfaces. Against the only one, a loosely measured enthalpy at Al's interface with Al₂O₃, r²SCAN bound the guest too weakly, by 57% of the measured size.", "clean_interface": {"method": "r²SCAN", "surface_cells_of_wire_and_partner": [25, 3], "angle_between_their_shortest_lattice_vectors_deg": 30.0, "wire_strain_percent": 0, "partner_principal_strains_percent": [3.2, 3.2], "wire_thickness_A": 10.9, "partner_thickness_A": 12.0, "wire_atoms_in_a_full_layer": 25, "wire_atoms_added_at_the_interface": 0, "wires_outer_layers": [{"atoms": 25, "spacing_from_the_partners_first_layer_A": 2.03}], "pairs_across_the_interface": {"Ir-N": {"shortest_A": 2.04, "within_2.54_A": {"pairs_per_nm2": 9.4, "mean_A": 2.15}}, "Ir-Si": {"shortest_A": 2.26, "within_3.02_A": {"pairs_per_nm2": 13.7, "mean_A": 2.55}}}, "work_of_separation_J_m2": 2.36, "work_of_parting_one_layer_within_the_wire_J_m2": 4.24, "found_by": "learned potentials' searches over translations and the number of the wire's atoms, with the lowest forms relaxed in r²SCAN. The orientation and termination were chosen, and the interface was kept sharp."}, "in_the_perfect_crystal": [{"form": "in place of Ir", "r²SCAN": {"site_without_the_guest": {"neighbours": "12 Ir at a mean 2.72 Å", "Voronoi_volume_A3": 14.2}, "guest_to_neighbours_A": {"Ir": [2.72, 2.72, 2.72, 2.72, 2.72, 2.72, 2.72, 2.72, 2.72, 2.72, 2.72, 2.72]}, "guest_Voronoi_volume_A3": 14.2, "largest_move_of_the_host_A": 0.03, "guest_Bader_charge_e": 1.77, "guest_Hirshfeld_moment_muB": 0.0}, "PBEsol": {"guest_Hirshfeld_moment_muB": 0.0}, "RPBE": {"guest_Hirshfeld_moment_muB": 0.0}}], "at_the_interface": [{"form": "in place of Ir, 0.9 Å from the plane", "such_places_per_nm2": 0.62, "r²SCAN": {"site_without_the_guest": {"neighbours": "1 N at a mean 2.08 Å, 9 Ir at a mean 2.73 Å and 1 Si at a mean 2.73 Å", "Voronoi_volume_A3": 14.0}, "guest_to_neighbours_A": {"N": [1.99], "Ir": [2.58, 2.69, 2.73, 2.73, 2.82, 2.83, 2.84, 2.89, 2.92], "Si": [2.72, 3.32]}, "guest_Voronoi_volume_A3": 14.3, "largest_move_of_the_host_A": 0.08, "guest_Bader_charge_e": 1.94, "guest_Hirshfeld_moment_muB": 0.0, "segregation_energy_eV": -0.83}, "PBEsol": {"guest_Hirshfeld_moment_muB": 0.0}, "RPBE": {"guest_Hirshfeld_moment_muB": 0.0}}, {"form": "in place of Ir, 0.9 Å from the plane", "such_places_per_nm2": 0.62, "r²SCAN": {"site_without_the_guest": {"neighbours": "1 N at a mean 2.13 Å and 9 Ir at a mean 2.76 Å", "Voronoi_volume_A3": 15.1}, "guest_to_neighbours_A": {"N": [2.02], "Ir": [2.69, 2.69, 2.71, 2.73, 2.81, 2.84, 2.93, 2.96, 3.11]}, "guest_Voronoi_volume_A3": 15.4, "largest_move_of_the_host_A": 0.08, "guest_Bader_charge_e": 1.93, "guest_Hirshfeld_moment_muB": 0.0, "segregation_energy_eV": -0.78}}, {"form": "in place of Ir, 0.9 Å from the plane", "such_places_per_nm2": 0.62, "r²SCAN": {"site_without_the_guest": {"neighbours": "1 N at a mean 2.07 Å, 9 Ir at a mean 2.74 Å and 3 Si at a mean 3.26 Å", "Voronoi_volume_A3": 14.2}, "guest_to_neighbours_A": {"N": [1.99], "Ir": [2.65, 2.7, 2.75, 2.78, 2.8, 2.81, 2.85, 2.92, 2.93]}, "guest_Voronoi_volume_A3": 14.6, "largest_move_of_the_host_A": 0.07, "guest_Bader_charge_e": 1.94, "guest_Hirshfeld_moment_muB": 0.0, "segregation_energy_eV": -0.65}}, {"form": "in place of Ir, 1.0 Å from the plane", "such_places_per_nm2": 0.62, "r²SCAN": {"site_without_the_guest": {"neighbours": "1 N at a mean 2.06 Å, 9 Ir at a mean 2.73 Å and 1 Si at a mean 2.65 Å", "Voronoi_volume_A3": 13.7}, "guest_to_neighbours_A": {"N": [1.98], "Ir": [2.68, 2.68, 2.68, 2.72, 2.77, 2.82, 2.86, 2.86, 2.88], "Si": [2.68]}, "guest_Voronoi_volume_A3": 14.0, "largest_move_of_the_host_A": 0.1, "guest_Bader_charge_e": 1.92, "guest_Hirshfeld_moment_muB": 0.0, "segregation_energy_eV": -0.63}}, {"form": "in place of Ir, 0.9 Å from the plane", "such_places_per_nm2": 0.62, "r²SCAN": {"site_without_the_guest": {"neighbours": "1 N at a mean 2.37 Å and 9 Ir at a mean 2.74 Å", "Voronoi_volume_A3": 15.5}, "guest_to_neighbours_A": {"N": [2.22], "Ir": [2.65, 2.67, 2.75, 2.79, 2.79, 2.8, 2.84, 2.84, 2.91]}, "guest_Voronoi_volume_A3": 15.6, "largest_move_of_the_host_A": 0.08, "guest_Bader_charge_e": 1.85, "guest_Hirshfeld_moment_muB": 0.0, "segregation_energy_eV": -0.56}}, {"form": "in place of Ir, 0.9 Å from the plane", "such_places_per_nm2": 0.62, "r²SCAN": {"site_without_the_guest": {"neighbours": "1 N at a mean 2.20 Å, 1 Si at a mean 2.51 Å and 9 Ir at a mean 2.74 Å", "Voronoi_volume_A3": 14.6}, "guest_to_neighbours_A": {"N": [2.04], "Ir": [2.64, 2.68, 2.77, 2.78, 2.78, 2.78, 2.82, 2.84, 2.85], "Si": [2.68]}, "guest_Voronoi_volume_A3": 14.4, "largest_move_of_the_host_A": 0.44, "guest_Bader_charge_e": 1.9, "guest_Hirshfeld_moment_muB": 0.0, "segregation_energy_eV": -0.44}}, {"form": "in place of Ir, 1.1 Å from the plane (the roomiest site)", "such_places_per_nm2": 0.62, "r²SCAN": {"site_without_the_guest": {"neighbours": "9 Ir at a mean 2.67 Å, 3 N at a mean 3.32 Å and 2 Si at a mean 3.48 Å", "Voronoi_volume_A3": 16.7}, "guest_off_that_site_A": 0.33, "guest_to_neighbours_A": {"N": [2.48], "Ir": [2.61, 2.61, 2.67, 2.72, 2.79, 2.81, 2.82, 2.84, 2.95], "Si": [3.12, 3.37]}, "guest_Voronoi_volume_A3": 16.3, "largest_move_of_the_host_A": 0.38, "guest_Bader_charge_e": 1.79, "guest_Hirshfeld_moment_muB": 0.0, "segregation_energy_eV": 0.12}}], "lowest_form": {"segregation_energy_eV": {"r²SCAN": -0.83, "PBEsol": -0.74, "RPBE": -0.75}, "agreement": "The methods agree on the sign. In r²SCAN, PBEsol and RPBE the interface binds the guest. They span 0.09 eV, or 11% of the largest."}, "cohesion": {"method": "The cell is parted between its two materials by 13 Å of vacuum, with a dipole correction, and relaxed. The change in the work of separation is the guest's energy on the faces less that in its lowest form at the interface (Rice and Wang's measure), so a positive one strengthens it and a negative one embrittles it. This is ideal brittle parting, with no plasticity, and it matters only as far as the guest gathers there. r²SCAN relaxed 6 of the potential's forms on the faces. The two materials stay joined at the cell's second interface.", "lab_check": "This sort missed its lab check, of the sign of a guest's effect on adhesion. With the guest in the lowest form that counted on either face, r²SCAN (in some cases r²SCAN+rVV10) had the right sign in 12 of 13 cases where it lowers a measured adhesion, and in 6 of 11 where it raises one (3 of 11 before we found values on oxides' faces unsound, and stopped counting them). With the guest kept on the wire's face those were 9 of 13 and 9 of 11. Most of the measurements are loose, and a bare face can be far more reactive than a real one.", "doubts": ["Some of these results are doubtful; see the notes after them."], "with_the_guest_on_the_face_of_the_wire": {"form": "in place of Ir, 2.1 Å beneath the outermost plane of the face of Ir", "r²SCAN": {"site_without_the_guest": {"neighbours": "12 Ir at a mean 2.71 Å", "Voronoi_volume_A3": 14.0}, "guest_to_neighbours_A": {"Ir": [2.64, 2.64, 2.64, 2.71, 2.72, 2.72, 2.72, 2.72, 2.73, 2.77, 2.77, 2.79]}, "guest_Voronoi_volume_A3": 14.1, "largest_move_of_the_host_A": 0.04, "guest_Bader_charge_e": 1.8, "guest_Hirshfeld_moment_muB": 0.0, "change_in_work_function_eV": -0.03, "segregation_energy_eV": -0.39}, "PBEsol": {"guest_Hirshfeld_moment_muB": 0.0}, "RPBE": {"guest_Hirshfeld_moment_muB": 0.0}, "change_in_work_of_separation_eV_per_guest": {"r²SCAN": 0.44, "PBEsol": 0.4, "RPBE": 0.4}, "at_this_coverage": {"r²SCAN": {"J_m2": 0.04, "percent_of_the_clean_work": 1.9}}, "agreement": "The methods agree on the sign. In r²SCAN, PBEsol and RPBE it raises the work of separation of the interface. They span 0.04 eV, or 9% of the largest."}, "with_the_guest_on_the_face_of_the_other_material": {"form": "added, 0.1 Å beyond the outermost plane of the face of Si3N4", "r²SCAN": {"guest_to_neighbours_A": {"N": [2.05, 2.07, 2.13], "Si": [2.56, 2.83, 3.06, 3.12]}, "largest_move_of_the_host_A": 1.33, "guest_Bader_charge_e": 1.93, "guest_Hirshfeld_moment_muB": 0.96, "change_in_work_function_eV": -0.05, "segregation_energy_eV": 2.1}, "PBEsol": {"guest_Hirshfeld_moment_muB": 0.87}, "RPBE": {"guest_Hirshfeld_moment_muB": 0.94}, "change_in_work_of_separation_eV_per_guest": {"r²SCAN": 2.92, "PBEsol": 2.6, "RPBE": 2.84}, "at_this_coverage": {"r²SCAN": {"J_m2": 0.29, "percent_of_the_clean_work": 12.4}}, "agreement": "The methods agree on the sign. In r²SCAN, PBEsol and RPBE it raises the work of this parting, which isn't the easiest. They span 0.32 eV, or 11% of the largest."}, "notes_on_the_results": {"doubts": ["So its faces are metastable, and the value of a guest that disturbs them is unsure by up to about 0.8 eV.", "The bare Si3N4 is rough and soft. "]}}, "structure": {"about": "The lowest form at the interface, relaxed in r²SCAN, in Å, from the guest outwards. The interface is normal to z.", "cell": [[13.593, 0.0, 0.0], [-6.797, 11.772, 0.0], [-0.662, -0.207, 22.904]], "atoms": "Ta 0.00 0.00 0.00; N 0.57 0.16 1.90; Ir -1.34 2.19 -0.23; Ir 1.33 2.31 -0.33; Si 1.52 -1.31 1.84; Ir 1.35 -2.36 -0.29; Ir -1.35 -2.37 -0.14; Ir 1.32 0.69 -2.40; Ir 2.81 -0.14 -0.27; Ir -2.84 -0.12 -0.16; Ir -1.41 0.71 -2.41; Ir -0.05 -1.60 -2.44; Si -2.29 1.53 1.86; Si 0.35 1.24 3.22; N -3.15 0.05 1.87; N 3.22 -0.85 1.85; N -1.36 1.55 3.32; Ir -0.04 3.09 -2.45; Ir -2.76 -1.65 -2.32; N -0.91 -3.51 1.71; Ir 2.68 -1.64 -2.51; N 1.11 -2.15 3.28; N 1.08 2.85 3.13; Si 4.06 0.79 1.76; Ir -0.17 4.57 -0.08; Si -2.68 -3.31 1.79; Ir 4.08 2.24 -0.24; Ir -4.03 2.38 -0.24; Ir -0.09 -4.70 -0.16; Si 0.08 -3.54 3.17; N 0.88 0.39 4.66; Ir 2.67 3.08 -2.49; Ir 4.05 0.74 -2.48; Ir -4.08 0.75 -2.43; Ir -4.13 -2.48 0.02; Ir 4.17 -2.41 -0.48; Ir 1.31 -3.99 -2.41; Ir -2.75 3.11 -2.50; N -0.97 4.36 1.87; N -3.51 2.82 1.85; Ir -1.41 -3.98 -2.42; Ir -0.05 1.50 -4.63; Ir -1.41 -0.85 -4.63; Ir 1.30 -0.84 -4.67; Si -3.86 -0.84 3.14; N 3.59 1.58 3.23; Si 1.62 -1.23 4.66; N -3.16 -2.47 3.23; Si 4.26 -2.44 1.79; Ir 2.69 4.52 -0.17; Si 2.79 3.13 3.24; Si 0.03 4.28 3.22; Ir 2.74 -4.63 -0.06; Ir -5.45 -0.05 -0.32; Si -2.39 1.45 4.69; N 3.34 -3.92 1.85; Si -2.70 4.47 1.85; Ir -2.81 4.81 -0.40; Ir 5.59 -0.07 -0.21; Ir 2.69 1.51 -4.70; Ir -2.86 -4.85 -0.31; Ir -2.77 1.50 -4.69; Ir -0.03 -3.21 -4.69; N 3.13 4.35 2.00; N -3.40 0.00 4.63; N 3.40 -1.04 4.57; N -0.93 -3.54 4.63; N 5.70 0.30 1.85; N 1.10 -4.96 3.18; Ir 1.29 5.44 -2.31; Ir -1.38 5.44 -2.51; N -3.14 -5.01 1.82; Si 4.11 0.61 4.62; Ir -5.45 -1.62 -2.50; Ir 4.03 -0.83 -4.66; Ir 4.04 -4.00 -2.53; Ir 1.32 3.88 -4.68; Ir 5.47 -1.57 -2.50; Ir -1.38 3.87 -4.68; Si 0.39 1.27 6.09; Si -5.33 2.71 1.80; Ir -4.14 -3.99 -2.46; Ir -2.75 -3.19 -4.63; Ir -4.09 -0.84 -4.66; Ir 2.67 -3.19 -4.69; Si -2.68 -3.35 4.65; N -1.38 1.43 6.12; Si 2.85 -4.81 3.20; N -0.94 4.33 4.68; N -3.44 2.87 4.65; Si 2.10 5.84 1.86; N -5.64 -1.01 3.04; N 1.10 -2.09 6.09; N 1.11 5.68 3.26; N 5.43 -2.50 3.10; Ir -5.46 3.11 -2.43; N 1.11 2.89 6.08; Ir -0.06 -0.06 -6.85; N -5.76 1.82 3.23; Si 4.44 -2.50 4.59; N 3.41 -3.94 4.64; N 3.36 3.95 4.69; Si 0.07 -3.54 6.07; Si -2.71 4.49 4.68; N -3.22 5.36 3.26; Ir -6.78 2.31 -0.23; Ir 5.38 -4.79 -0.36; N 3.62 1.46 6.07; Ir 6.83 -2.43 -0.29; Si -3.91 -0.86 6.06; Ir 4.02 3.85 -4.68; Ir -5.51 4.76 -0.15; Ir -6.82 0.75 -2.47; N -3.18 -2.48 6.09; Ir 1.29 2.29 -6.82; Ir 5.42 1.52 -4.68; Ir -4.19 5.49 -2.46; Ir -5.46 1.54 -4.65; Ir -4.13 3.89 -4.67; Ir -1.39 2.29 -6.86; Ir -1.40 -5.56 -4.64; Ir -1.38 -2.40 -6.85; Ir 1.30 -5.56 -4.70; Si 2.88 3.07 6.11; Ir 2.73 -0.08 -6.91; N -5.73 4.36 1.88; Ir 1.34 -2.43 -6.91; Si -6.76 0.37 3.13; Si 0.07 4.34 6.09; N 5.87 0.39 4.62; Si -5.20 2.69 4.66; Ir -2.74 -0.02 -7.01; N 0.88 0.39 7.51; N -3.41 -4.98 4.60; Si 1.62 -1.23 7.51; Ir 5.40 -3.19 -4.70; N 1.12 -4.97 6.08; Si -2.38 1.44 7.55; Ir 6.76 -3.98 -2.50; N -3.40 -0.01 7.50; Si 7.22 -2.60 3.00; Si 2.89 -4.78 6.07; N 3.39 -1.05 7.47; Ir 6.77 -0.82 -4.71; Ir -4.10 2.31 -6.84; Ir 4.01 2.29 -6.90; Ir 4.05 -5.56 -4.69; N -5.68 -1.05 6.02; Ir 4.04 -2.36 -6.91; N -0.93 -3.51 7.52; Ir -4.09 -2.37 -6.89; Ir -0.02 -4.79 -6.88; Ir -0.06 4.64 -7.02; N 1.09 5.80 6.08; N 5.44 -2.51 6.02; N -5.69 1.83 6.10; N 7.84 -3.16 1.32; Si 4.11 0.58 7.50; N -5.88 4.31 4.68; Si -2.70 -3.35 7.54; Ir 2.64 4.66 -6.87; Ir -2.74 4.65 -6.87; N -0.92 4.34 7.52; N -3.19 5.37 6.12; Ir -5.45 -0.02 -6.84; Ir 5.37 -0.08 -6.91; Ir -2.76 -4.76 -6.82; Ir 2.70 -4.79 -6.84; N -3.42 2.88 7.57; Si -6.33 5.19 3.23; Si 4.44 -2.48 7.47; Si 0.39 1.27 8.94; Si -6.72 0.39 6.05; Ir -6.82 5.48 -2.39; Ir 1.34 0.69 -8.95; Ir -8.19 3.09 -2.47; N 3.40 -3.93 7.50; Ir -6.84 3.89 -4.66; N 3.40 3.93 7.54; Si -2.69 4.50 7.55; N -1.38 1.43 8.99; Ir -0.04 -1.67 -9.07; N 1.11 -2.09 8.94; Ir 7.98 -4.82 0.02; Ir -1.31 0.74 -9.21; Ir -8.19 4.64 -0.26; N 1.12 2.89 9.00; N 5.88 0.40 7.49; Si -5.18 2.69 7.54; N 7.68 -3.51 4.49; Si 0.06 -3.51 8.96; Ir -2.67 -1.71 -9.12; N -3.41 -4.97 7.55; Ir 2.66 -1.63 -9.21; Si 7.20 -2.67 5.99; N 3.62 1.44 8.93; Si -3.91 -0.86 8.94; Ir -0.18 3.15 -9.28; N -3.20 -2.48 8.97; Ir 8.12 -3.18 -4.68; Ir -2.75 3.08 -9.01; Ir 2.56 3.11 -9.06; Si 2.91 3.07 8.98; Ir 6.79 -5.55 -4.67; Si 0.07 4.33 8.95; Ir -1.41 -4.01 -8.99; Ir -6.82 2.32 -6.86; Ir 6.77 -2.38 -6.91; Ir 5.42 -4.78 -6.87; Ir -5.45 4.64 -7.00; Ir 1.35 -4.10 -9.07; Ir 4.04 0.74 -9.21; Ir -3.99 0.82 -9.26; N -8.08 5.27 3.30; Si -6.40 5.18 6.09; N 1.11 -4.97 8.99; N 0.90 0.36 10.32; N -5.92 4.31 7.53; Si -8.93 5.25 1.83; Si 2.88 -4.79 8.93; Si 1.67 -1.20 10.35; Ir 4.07 -3.93 -8.97; Ir -4.09 -3.97 -9.01; N -5.67 -1.05 8.96; Ir -5.38 -1.53 -9.08; N 1.12 5.76 8.96; N 5.43 -2.49 8.91; Ir 1.35 5.55 -9.13; N -5.68 1.84 8.99; Ir 5.41 -1.63 -9.22; Ir -1.45 5.51 -9.19; Si -2.37 1.48 10.46; Si 8.40 -5.14 4.62; N 3.39 -1.05 10.32; N -3.46 0.09 10.35; N -3.18 5.36 8.99; N -0.97 -3.41 10.40; Ir -5.51 3.00 -9.18; Si 4.11 0.52 10.35; Si -6.71 0.39 8.92; N -0.62 1.67 -11.05; N -0.98 4.24 10.36; Si 1.13 1.37 -11.12; Ir -9.57 5.41 -2.47; N 7.68 -3.53 7.46; Si -2.74 -3.31 10.47; Ir -6.89 0.74 -8.97; Ir -4.10 5.29 -9.27; N 1.91 -1.84 -11.14; N -3.41 2.88 10.57; Si 4.39 -2.46 10.34; N -8.17 5.35 6.12; N 3.42 -3.90 10.32; Si 0.72 -3.08 -11.12; Si -9.16 5.36 4.68; Ir 8.10 -4.75 -6.88; Ir -8.20 4.64 -6.86; N 3.51 3.91 10.41; N -2.67 -2.09 -11.19; Si -3.42 -0.56 -11.17; Si -2.72 4.49 10.46; N 1.96 2.98 -11.17; Si 7.19 -2.68 8.92; N 5.85 0.41 10.31; Ir 9.46 -5.54 -4.64; Si -5.15 2.68 10.46; Ir 6.80 -3.95 -9.08; Si 0.75 4.33 -11.17; N 4.25 1.51 -11.14; Si 3.76 3.16 -11.11; N -3.41 -4.97 10.55; Si -6.40 5.18 8.96; N 1.78 -4.55 -11.18; N -5.05 1.96 -11.05; N -5.19 -0.93 -11.19; Si 8.41 -5.15 7.52; Si 3.60 -4.47 -11.12; Ir -8.24 3.10 -9.06; N -5.81 4.32 10.36; N -2.59 5.64 -11.05; Ir -6.95 5.41 -9.12; N 1.69 5.75 -11.20; Si -6.17 0.60 -11.12; N 6.00 -2.21 -11.15; Si -9.16 5.38 7.56; N -8.16 5.38 8.99; N 7.62 -3.61 10.37; Si -5.58 5.50 -11.17; Si 7.67 -2.57 -11.14; Ir -9.58 5.46 -8.99; Si 8.41 -5.21 10.46; N -7.28 5.61 -11.18; Si -9.11 5.40 10.49"}, "run_times": ["relaxations with the learned potential PET-MAD, which propose the guest's sites, 3 runs (108 to 293 atoms): 173 to 688 s each on 16 vCPUs (AMD EPYC).", "r²SCAN relaxation, 4 runs (108 to 109 atoms): 135 to 554 s each on 8 vCPUs (AMD EPYC).", "r²SCAN single point, with a search for lower electronic states, in the DFT code (108 atoms): 302 s on 16 vCPUs (AMD EPYC).", "r²SCAN single point, with a search for lower electronic states, in the DFT code, 3 runs (108 to 293 atoms): 43 to 166 s each on one H200.", "PBEsol stresses of the perfect crystal, for its lattice, in the DFT code (1 atoms): 5 s on 16 vCPUs (AMD EPYC).", "PBEsol single point, with a search for lower electronic states, in the DFT code (108 atoms): 134 s on 16 vCPUs (AMD EPYC).", "PBEsol single point, with a search for lower electronic states, in the DFT code, 3 runs (108 to 293 atoms): 21 to 77 s each on one H200.", "RPBE stresses of the perfect crystal, for its lattice, in the DFT code (1 atoms): 5 s on 16 vCPUs (AMD EPYC).", "RPBE single point, with a search for lower electronic states, in the DFT code (108 atoms): 177 s on 16 vCPUs (AMD EPYC).", "RPBE single point, with a search for lower electronic states, in the DFT code, 3 runs (108 to 293 atoms): 22 to 73 s each on one H200.", "r²SCAN relaxation, 2 runs (293 atoms): 17 to 26 s each on one H200.", "r²SCAN relaxation, 8 runs (293 atoms): 373 to 1,502 s each on 16 vCPUs (AMD EPYC, AMD EPYC 9755, Intel Xeon, Intel Xeon 6975P-C).", "r²SCAN single point, with a search for lower electronic states, in the DFT code, 7 runs (293 atoms): 1,427 to 2,271 s each on 32 vCPUs (AMD EPYC, Intel Xeon 6975P-C).", "PBEsol single point, with a search for lower electronic states, in the DFT code, 4 runs (293 to 294 atoms): 46 to 82 s each on one H100.", "RPBE single point, with a search for lower electronic states, in the DFT code, 4 runs (293 to 294 atoms): 49 to 89 s each on one H100.", "r²SCAN relaxation, 11 runs (293 to 294 atoms): 20 to 71 s each on one H100.", "r²SCAN single point, with a search for lower electronic states, in the DFT code, 3 runs (293 to 294 atoms): 171 to 180 s each on one H100."]}